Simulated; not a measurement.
{"formula": "La2GaAl2Si", "space_group": "P-6m2", "property": "plasma frequency and Fermi velocity", "method": {"name": "r²SCAN", "program": "The DFT code and BoltzTraP2 26.3.1", "known_error": "In our tests on 28 metals, its plasma frequencies missed the measured ones by 13% in the median and were mostly too high, most of all in the magnets Fe and FeSn, at 1.7 and 2.6 times the measured."}, "notes": ["BoltzTraP2 interpolated the bands from 135 irreducible k-points. The sums over the Fermi surface are at 300 K, without spin–orbit coupling. The plasma frequency is Drude's, unscreened. All electrons are taken to have one mean free path λ, which isn't calculated. Correlations that make electrons heavier are left out."], "values": {"plasma_frequency_eV": 3.69, "rms_fermi_velocity_1e5_m_per_s": 5.53, "resistivity_times_mean_free_path_1e-16_ohm_m2": 20.8, "lowest_plasma_frequency_eV": 3.13, "highest_plasma_frequency_eV": 3.94, "resistivity_times_mean_free_path_along_best_axis_1e-16_ohm_m2": 18.6, "resistivity_times_mean_free_path_along_worst_axis_1e-16_ohm_m2": 27.1}, "structure": {"cell": {"a": 4.298, "c": 8.947}, "sites": [["La", "2g", 0, 0, 0.2517], ["Ga", "1c", "1/3", "2/3", 0], ["Al", "1e", "2/3", "1/3", 0], ["Al", "1f", "2/3", "1/3", 0.5], ["Si", "1d", "1/3", "2/3", 0.5]], "relaxed_in": "r²SCAN", "starting_structure": "a calculated one, made by putting other elements into a structure from the Materials Project or the Crystallography Open Database and relaxing it with the learned potential PET-OMat"}, "ground_state": {"method": "r²SCAN", "program": "dft", "energy_above_hull_meV_per_atom": 0, "magnetic_order": "none"}, "notes_on_the_results": {"notes": ["The plasma frequency is 3.94 eV in the ab plane and 3.13 along c, with a root mean square of 3.69. On their own k-mesh, these sums have 0.41 states per eV and atom at the Fermi level.", "The resistivity times λ is 18.6 × 10⁻¹⁶ Ω m² in the ab plane and 27.1 along c, with a harmonic mean of 20.8."]}, "run_times": {"this_property": ["r²SCAN single point with band energies, 2 runs (6 atoms, 405 k-points): 16 s (bands at 64 k-points) and 24 s (bands at 135 k-points) on 4 vCPUs (AMD EPYC).", "r²SCAN single point with band energies (6 atoms, 405 k-points, bands at 320 k-points): 15 s on 16 vCPUs (AMD EPYC).", "BoltzTraP2, band interpolation and Boltzmann transport, 2 runs (6 atoms, 4 bands): 5 s (64 irreducible k-points) and 5 s (135 irreducible k-points) on 4 vCPUs (Intel Xeon).", "Together these used 7.3 vCPU-minutes."]}}